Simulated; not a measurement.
{"material": "amorphous Al₀.₉Sm₀.₁O₁.₅ on GaN", "family": "amorphous insulators on GaN and silicon carbide", "design": {"channel": "GaN", "host": "Al", "guest": "Sm", "share": 0.1, "nitrogen": 0}, "what": "band alignment of amorphous Al₀.₉Sm₀.₁O₁.₅ on GaN(0001)", "method": "The line-up is the mean of 10 stacks in r²SCAN, and the insulator's edges are the median of 6 vibrating cells in dielectric-dependent PBE0. All were quenched with the learned potential PET-MAD. The channel's edges are HSE06's, with spin–orbit coupling. The code is our DFT code, but for the channel's lattice and spin–orbit shift and the permittivity, which are VASP's. The interfaces are abrupt, with no interlayer. A stack has a gap if r²SCAN gives it over 0.3 eV at its one k-point. The others are averaged in, and the barriers are unsound if they are the majority. VASP is version 6.6.1, in our patched build r9 for the channel, and our patched build r10 for the permittivity. Stacks and cells of the glass are tested by their structures, with limits of our own, and those that fail are left out of the means. A stack fails if no chain of bonds leads through its insulator, if it holds a molecule of N₂, or if it partly crystallised. A cell of the glass fails for either of the last two reasons, and also counts as partly crystallised if neighbouring cations' bond-order vectors q₆ overlap by over 0.5 on average. One with a bond between two anions is also run in r²SCAN on 2×2×2 k-points, and fails unless it has a gap of at least 0.5 eV there. Any that fail several tests are counted under only one. The method's own check against measurements was made without these tests. PET-MAD gives forces in two ways, as the gradient of its energy and by a quicker direct prediction, which needn't agree with it. The glass alone was quenched with the gradient. The stacks, and the glasses in the method's own check against measurements, were quenched with the direct forces. On average, the middles of the stacks' films are 94% as dense as the glass. The optical permittivity is from r²SCAN in VASP.", "check_against_measurements": {"summary": "Barriers for holes were compared with 18 photoemission values from three groups, mostly of simple oxides on GaN. A change of insulator within one group's values was 0.63 eV off, against 1.03 eV for predicting no change, but among the metal oxides alone it was hardly better than predicting no change. Barriers for electrons failed the same check (1.6 eV off, no better than no change), and oxynitrides, the interface's own dipole and the other properties are unchecked.", "properties": {"barrier for holes": {"bar": "missed, with an error in a change of 0.63 eV, where 0.5 was allowed and predicting no change gives 1.03", "least_change_taken_as_resolved": "0.65 eV"}}, "failed": {"barrier for electrons": "an error in a change of 1.63 eV, against a bar of 0.50 and 1.60 for predicting no change"}}, "known_limit": "Against 12 measured cases on GaN and SiC, ten of this method's conduction edges were within about 0.8 eV, as often high as low. MgO's was about 3 eV too low, and that of an oxide of Al and Ti 1.5 eV too high. So a change in the barrier for electrons between insulators was no better than predicting none. Where our DFT code holds a lanthanide's 4f shell in the core, it uses pslibrary's PAW files with an added f projector. That projector was set by agreement with VASP, so a repeat in VASP isn't wholly independent.", "caveats": ["The learned potential treated Sm as Y. DFT has Sm with its 4f shell in the core, so the edges leave out any 4f levels.", "By our own rule, a cell is partly crystallised if its cations' strongest Bragg peak is over half a perfect crystal's. Glassy ones have 0.15 to 0.4 of it, and some lie between.", "The hybrid's gaps of these glasses can miss those of real films by about 2 eV either way. Silica's is 9.9 eV against a measured 8.9 (Afanas'ev and Stesmans, 2000), and MgO's barriers on GaN are 2.3 eV for holes and 0.1 for electrons, against a measured 1.2 and 2.8 (Supardan and colleagues, 2019)."], "against_photoemission": "This very pair wasn't compared. In the check's Al₂O₃ on GaN, the insulator's conduction edge over the channel's valence edge is 0.13 eV above the median of 3 series of measurements (whose values span 0.8 eV), and the barrier for holes is within 0.1 eV of the median of 2 series of measurements (whose values span 0.8 eV). This design may miss by another amount.", "percent_of_stacks_with_a_gap": 100.0, "channel_gap_ev": 3.154, "values": {"electron_barrier_ev": 2.483, "hole_barrier_ev": 1.197, "insulator_gap_ev": 6.834, "density_g_cm3": 3.564, "optical_permittivity": 2.838}, "standard_errors_of_sampling": {"electron_barrier_ev": 0.108, "hole_barrier_ev": 0.154, "insulator_gap_ev": 0.136, "density_g_cm3": 0.057, "optical_permittivity": 0.037}, "tests_of_the_structures": {"stacks": {"calculated": 10, "passed": 10}, "cells_of_the_glass": {"calculated": 6, "passed": 6}}, "definitions": "The barrier for holes is the channel's valence edge less the insulator's, and that for electrons is the insulator's conduction edge less the channel's. By our own rule, the glass's valence edge passes over one filled level for every 20 anions, which in oxides usually puts it 0.2 to 0.7 eV under the highest, and with nitrogen can put it further. Its conduction edge passes over up to as many empty levels that are spread over fewer than ten atoms.", "run_times": ["r²SCAN and HSE06 on the channel's crystal in our DFT code (4 atoms): 11 s on 16 vCPUs (Intel Xeon).", "melt and quench of the insulator on the channel with PET-MAD, 10 runs (302 atoms): 1,101 to 1,780 s each on 16 vCPUs (AMD EPYC, Intel Xeon).", "r²SCAN relaxation of the stack in our DFT code, 10 runs (392 atoms): 353 to 1,156 s each on 16 vCPUs (AMD EPYC, Intel Xeon).", "melt, quench and vibrations of the glass with PET-MAD, on its energy's gradient, 6 runs (120 atoms): 3,645 to 3,786 s each on 4 vCPUs (AMD EPYC).", "r²SCAN relaxation of the glass in our DFT code, 6 runs (120 atoms): 88 to 318 s each on 16 vCPUs (AMD EPYC).", "levels of the glass in our DFT code, once with HSE06 and twice with dielectric-dependent PBE0, 6 runs (120 atoms): 152 to 267 s each on 16 vCPUs (AMD EPYC, Intel Xeon)."]}